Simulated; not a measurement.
{"formula": "MgTe", "space_group": "F-43m", "property": "point defect", "of": {"defect": "Te vacancy"}, "method": {"name": "r²SCAN+rVV10 supercell at one k-point, searched from several starting structures in PBEsol, corrected for its size, and set against HSE06's band edges", "program": "VASP 6.6.1, with our DFT code for the band edges and the permittivity, and pydefect 0.10.1 for the correction", "known_error": "Seven anion vacancies' levels were 0.6 eV from measured ones on average; formation energies were 0.5 eV off for Schottky and Frenkel pairs, nearly all in halides, and a like calculation of neutral oxygen vacancies was 0.8 eV off."}, "notes": ["Charges from +2 to −4 were calculated, in a supercell of 54 atoms whose images lie 13.7 Å apart. There, at one mean-value k-point, away from Γ, VASP relaxed 20 defect structures with PBEsol, and then, with r²SCAN+rVV10, the best at each charge that the defect held. A relaxation stops, often at its first step in the second functional, once it is predicted to gain under 4 meV more in the first or 8 meV in the second, and that gain is counted. One that runs out of steps may have up to 50 meV left. The size correction (after Kumagai and Oba) uses a static permittivity of 7.2.", "The remaining notes are on the crystal's structure and ground state.", "The gap in r²SCAN+rVV10 is typically 20 to 30% too narrow, by our tests.", "With spin–orbit coupling a gap in r²SCAN+rVV10 is usually too narrow, so it needn't be nearer the real one than the gap without."], "caution": "Some of these results are doubtful; see the notes after them.", "values": {"host_band_gap_eV": 3.33, "stable_charges": [2, 0, -1], "further_charges_may_be_stable": true, "transition_levels": [{"charges": "+2/0", "above_valence_band_eV": 1.61, "below_conduction_band_eV": 1.72}, {"charges": "0/-1", "above_valence_band_eV": 2.86, "below_conduction_band_eV": 0.47}], "formation_energy_with_fermi_level_at_valence_band_top_eV": {"+2": -1.23, "+1": 0.47, "0": 2.0, "-1": 4.86, "-2": 8.32, "-3": 12.39}, "formation_energy_with_fermi_level_in_mid_gap_eV": 2.0, "growth_for_these_energies": {"favours_the_defect": "most", "chemical_potentials_from_elements_at_0_K_eV": {"Te": -2.06}, "in_equilibrium_with": ["elemental Mg"]}, "opposite_growth": {"chemical_potentials_from_elements_at_0_K_eV": {"Te": -0.09}, "in_equilibrium_with": ["solid MgTe₂ from the Materials Project"], "adds_to_formation_energy_eV": 1.97}, "unpaired_electrons": {"+2": 0, "0": 0, "-1": 1}, "capture_of_a_carrier": {"charge_before": 1, "captures": "hole", "zero_phonon_line_eV": 1.7, "relaxation_energy_eV": 1.03, "mean_phonon_energy_meV": 19, "huang_rhys_factor": 53.4, "classical_barrier_to_nonradiative_capture_eV": 0.11, "emission_peak_if_radiative_eV": 0.66, "emission_width_at_300_K_eV": 0.56}}, "structure": {"cell": {"a": 6.441}, "sites": [["Mg", "4a", 0, 0, 0], ["Te", "4c", 0.25, 0.25, 0.25]], "relaxed_in": "r²SCAN+rVV10", "starting_structure": "a calculated one from the Open Quantum Materials Database"}, "ground_state": {"method": "r²SCAN+rVV10", "program": "our DFT code", "energy_above_hull_meV_per_atom": 0, "magnetic_order": "none"}, "notes_on_the_results": {"notes": ["Aligned by the mean electrostatic potential, HSE06's valence-band top lies 0.27 eV below r²SCAN+rVV10's, and its conduction-band bottom 0.02 eV below r²SCAN+rVV10's, whose gap is 3.08 eV with the supercell's settings. These values leave out spin–orbit coupling, which narrows the ground state's gap by 0.26 eV. Unless it is said below, a deep level stays put while those edges move, so its depth changes by that edge's shift.", "The level (+2/0) takes more than one electron at once, but there the charge +1 lies 0.09 eV higher, so near that a negative U isn't shown.", "At a charge of +2, its 4 nearest Mg (at first 2.79 Å away) move about 0.7 Å outwards. At a charge of 0, its 4 nearest Mg (at first 2.79 Å away) move about 0.35 Å inwards. At a charge of −1, with one unpaired electron and 47% of the atoms' spin on three Mg, its 4 nearest Mg (at first 2.79 Å away) move about 0.55 Å inwards.", "At a charge of +1 the defect can capture a hole from the valence-band top, which frees 1.70 eV. The atoms then move, by 5.7 amu^½ Å in mass-weighted distance, and give 1.03 eV to phonons, so the emission peaks at 0.66 eV. Of that relaxation, 0.15 eV is the correction for the cell's size, mostly for the ions' polarisation beyond it. The motion and its forces are only those within the cell. By the forces that set off that motion, the phonons' mean energy is 19 meV, and so the Huang–Rhys factor is 53. That makes the band 0.33 eV wide at half its height in the cold, and 0.56 eV at 300 K. The two states' parabolas cross 0.11 eV up, which is the classical barrier to capture without light. Any error in HSE06's gap passes into these energies. This capture is at the level (+2/+1), 1.70 eV above the valence-band top and 1.63 eV below the conduction-band bottom. That isn't among the levels above, since the state at a charge of +1 misses being stable by 0.09 eV where it comes nearest. In that state, with one unpaired electron, its 4 nearest Mg (at first 2.79 Å away) move about 0.15 Å outwards. Stiff modes rule the phonons' mean energy, so the Huang–Rhys factor is a lower bound. In our tests in GaN, this method's emission peaks were 0.15 to 0.9 eV too low.", "With the Fermi level at the valence-band top, the formation energy is 17.04 eV at a charge of −4. By these runs that charge is never stable, and in a larger cell the defect may not keep it.", "With the Fermi level less than 0.61 eV above the valence-band top its energy is below zero, so it would form until it had pushed the Fermi level back.", "The size correction reaches 2.3 eV, so the energy at a charge of −3 is less sure. HSE06 often makes so wide a gap too narrow, by a few tenths of an eV or, in the widest, by over 2 eV, so levels may lie further from one edge or both than is given, and one just inside the true gap may be missed. The edges' error also passes into the formation energies of charged states, and of those with a shallow or localised carrier."]}, "run_times": {"this_property": ["Our DFT code, r²SCAN single point, 2 runs (2 atoms): 3 s (5×5×5 k-mesh) and 4 s (8×8×8 k-mesh) on 4 vCPUs (Intel Xeon).", "Our DFT code, r²SCAN single point with band energies, 3 runs (2 atoms): from 3 s (5×5×5 k-mesh, bands at 11 k-points) to 6 s (7×7×7 k-mesh, bands at 4 k-points) on 4 vCPUs, summing to 13 s.", "Our DFT code, HSE06 single point (2 atoms, 4×4×4 k-mesh): 6 s on 16 vCPUs (AMD EPYC).", "Our DFT code, r²SCAN DFPT Γ-point phonons, permittivity and Born charges with their ground state (2 atoms, 5×5×5 k-mesh, further k-points of its own for the field's response): 11 s on 4 vCPUs (AMD EPYC).", "pydefect, finite-size charge corrections, 25 runs: 2 to 4 s each on 4 vCPUs, summing to 69 s.", "Its runs, timed or not, include those on the perfect crystal, and any on an element, but not those behind its hull of competing phases."]}}